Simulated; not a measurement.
{"formula": "CaFeSi2O6", "space_group": "C2/c", "property": "a calculation that gave no result", "of": {"calculation": "a core-hole calculation", "settings": {"element": "Fe", "functional": "hse06"}}, "method": {"name": "a core-hole calculation in HSE06, for the crystal as relaxed in r²SCAN+U (U = 2.5 eV on Fe)", "program": "dft"}, "notes": ["The remaining notes are on the crystal's structure and ground state.", "In our tests on oxides, the gap in r²SCAN with a U missed measured ones by 0.5 eV on average, and was about as often too wide as too narrow.", "r²SCAN+U can choose the wrong magnetic order, or give one to a crystal that really has none."], "structure": {"cell": {"a": 9.848, "b": 9.034, "c": 5.256, "beta": 104.67}, "sites": [["Ca", "4e", 0, 0.1999, 0.25], ["Fe", "4e", 0, 0.5912, 0.25], ["Si", "8f", 0.2117, 0.0926, 0.7658], ["O", "8f", 0.1199, 0.4085, 0.1546], ["O", "8f", 0.1359, 0.2461, 0.6751], ["O", "8f", 0.1499, 0.0197, 0.006]], "relaxed_in": "r²SCAN+U (U = 2.5 eV on Fe)", "starting_structure": "a measured one from the Crystallography Open Database"}, "ground_state": {"method": "r²SCAN+U", "program": "dft", "energy_above_hull_meV_per_atom": 0, "magnetic_order": "antiferromagnetic"}, "notes_on_the_results": {"notes": ["The electrons did not reach self-consistency."]}, "run_times": {"this_calculation": ["HSE06 single point (40 atoms, 10 k-points, spin-polarised): 9.5 min on 16 vCPUs (AMD EPYC).", "PBEsol+U DFPT permittivity and Born charges with their ground state (40 atoms, 24 k-points, 48-point k-mesh for the field's response in a reduced basis, spin-polarised): 7.0 min on 16 vCPUs (AMD EPYC).", "pydefect, image-charge correction: 2 s on 4 vCPUs (AMD EPYC).", "HSE06 ΔSCF core-level binding energy from a ground state and a core-hole run, with its SCF unconverged (80 atoms, 5 k-points, spin-polarised): 56 min on 16 vCPUs (Intel Xeon).", "Together these used 19 vCPU-hours."]}}